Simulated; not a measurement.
{"formula": "BaCuGaGe2", "space_group": "I-4m2", "property": "Bader charges", "method": {"name": "r²SCAN, with Bader's analysis of the density", "program": "our DFT code", "known_error": "In our tests on over 100 crystals, our DFT code's and VASP's mean charges of an element differed by 0.01 e in the median, and by about 0.3 e at most, in perchlorates, where our DFT code's match a calculation with all the electrons."}, "notes": ["A Bader charge is not an oxidation state: in a salt it's usually smaller, and in an alloy it also counts how the atoms share the space.", "Our own script averages the atoms' charges, and gives any maximum of the density on a bond between two like atoms of a non-metal or metalloid to those atoms.", "Electrons between the atoms, as in an electride, count as an atom's unless the density has a maximum there."], "values": {"mean_charges_e": {"Ba": 1.23, "Cu": -0.12, "Ga": 0.12, "Ge": -0.61}, "mean_basin_volumes_Å3": {"Ba": 25.0, "Cu": 16.6, "Ga": 18.1, "Ge": 23.0}}, "structure": {"cell": {"a": 4.503, "c": 10.422}, "sites": [["Ba", "2a", 0, 0, 0], ["Cu", "2c", 0, 0.5, 0.25], ["Ga", "2d", 0, 0.5, 0.75], ["Ge", "4e", 0, 0, 0.3748]], "relaxed_in": "r²SCAN", "starting_structure": "a calculated one from the Alexandria database"}, "ground_state": {"method": "r²SCAN", "program": "our DFT code", "energy_above_hull_meV_per_atom": 65, "magnetic_order": "none"}, "run_times": {"this_property": ["Our DFT code, r²SCAN single point with Bader charges (5 atoms, 864 k-points): 22 s on 4 vCPUs (AMD EPYC)."]}}